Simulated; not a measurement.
{"formula": "FeN", "space_group": "F-43m", "property": "refractive index and optical absorption", "method": {"name": "r²SCAN by independent particles, moved to HSE06's gap, without excitons, local fields, phonons or spin–orbit coupling", "program": "dft", "known_error": "We have no test on magnets, and in our tests on 54 other crystals with direct gaps over 1.2 eV, it missed the refractive index measured below the gap by 3% on average."}, "notes": ["HSE06 can open a false gap in a magnetic chalcogenide, pnictide or intermetallic compound of V, Cr, Fe, Co or Ni that is really a metal, or make a real gap far too wide: in one of our tests three times the measured one.", "The onsets share the error of HSE06's gap. In our tests on 44 magnetic insulators of 3d metals, HSE06 missed the measured gap, mostly an edge of absorption, by 0.7 eV on average, and was usually too wide.", "The remaining notes are on the crystal's structure and ground state.", "r²SCAN can choose the wrong magnetic order, or give one to a crystal that really has none."], "caution": "Some of these results are doubtful; see the notes after them.", "values": {"refractive_index_at_long_wavelengths": 3.53, "electronic_permittivity": 12.4, "refractive_index_at_589_nm": 4.29, "abbe_number": null, "onset_of_direct_absorption_at_1_per_μm_eV": 2.42, "onset_above_band_gap_eV": 0.98, "onset_of_direct_absorption_at_10_per_μm_eV": 2.47, "direct_absorption_at_589_nm_per_μm": 0, "efficiency_of_an_ideal_solar_cell_0.5_μm_thick_by_direct_absorption_percent": 7.3}, "structure": {"cell": {"a": 4.44}, "sites": [["Fe", "4a", 0, 0, 0], ["N", "4c", 0.25, 0.25, 0.25]], "relaxed_in": "r²SCAN", "starting_structure": "a measured one from the Crystallography Open Database"}, "ground_state": {"method": "r²SCAN", "program": "dft", "energy_above_hull_meV_per_atom": 0, "magnetic_order": "antiferromagnetic"}, "notes_on_the_results": {"notes": ["Every transition is moved up by 1.59 eV, which makes the least direct gap 2.42 eV, as in HSE06. The band gap in HSE06 is 1.44 eV, and without phonons nothing is absorbed between the two.", "The transition across r²SCAN's least direct gap is weak: its Kane energy 2|p|²/m is 0.40 eV, as a mean over polarisations. No transition at that point up to 3.0 eV higher has a mean Kane energy of 1 eV. But absorption is strong just above that gap, so the transition across the least direct gap doesn't describe the edge.", "Up to 9 eV, the mean ε₂, smoothed, has peaks of 24 at 3.1 eV and 18 at 4.2 eV.", "The mean index rises by 1.3259 from 656 to 486 nm, for an Abbe number of 2.5, which doesn't count, since the crystal absorbs at or near those wavelengths.", "Sunlight (AM1.5G) offers 31.0 mA/cm² above the band gap of 1.44 eV, of which a film 500 nm thick on a mirror, with no reflection at its front, absorbs 7.2. With only the radiative loss of a perfect absorber with that gap, a film's efficiency would be 7.3%. That counts only direct absorption. With so indirect a gap a real film also absorbs with a phonon's help, as silicon does, and could be far more efficient. That is as uncertain as the absorption near the edge.", "The shift exceeds the gap that it corrects, so the strength of the absorption near the edge is uncertain. Where that absorption is strong, the index is uncertain too, even at long wavelengths. In a magnet one shift for all transitions is crude, and those within an ion's own shell, which colour many such crystals, are missing. Its magnetic order, with its orbitals, has less symmetry than the given structure, and so adds to any difference between polarisations. Domains, or warmth, would average that part out.", "The order of its spins splits polarisations that the given structure makes alike, so the spread of the onsets is unsure, and the birefringence may owe something to that order.", "The remaining notes are on the crystal's structure and ground state.", "Its volume ends 10% larger than in the measured structure from which it began, which is beyond the usual error.", "Calculated moments can open a gap as narrow as this crystal's in one that is really a metal, as r²SCAN's do in TaSe₂, though a real gap may also be wider."]}, "run_times": {"this_property": ["HSE06 single point with band energies, with its SCF unconverged, 2 runs (8 atoms, 75 k-points, bands at 5 k-points, spin-polarised): 32 to 74 s each on 16 vCPUs.", "PBEsol+U single point (8 atoms, 32 k-points, spin-polarised): 3 s on 4 vCPUs (Intel Xeon).", "HSE06 single point (8 atoms, 75 k-points, spin-polarised): 30 s on 16 vCPUs (Intel Xeon).", "HSE06 single point with band energies (8 atoms, 75 k-points, bands at 5 k-points, spin-polarised): 54 s on 16 vCPUs (AMD EPYC).", "r²SCAN single point with independent-particle optics, 2 runs (8 atoms, 432 k-points, spin-polarised): 39 s (1 k-point for the optics, 31 empty bands) and 4.8 min (42 empty bands) on 4 vCPUs (Intel Xeon).", "Together these used 73 vCPU-minutes."]}}